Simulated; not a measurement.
{"formula": "MoNi4Pd", "space_group": "F-43m", "property": "magnetic ordering temperature, exchange couplings and magnons", "method": {"name": "r²SCAN linear response, with a classical Monte Carlo", "program": "The DFT code and UppASD 6.0.2"}, "notes": ["The spins are turned slightly, with all the electrons free to relax, and the energy is mapped on E = −Σ J e·e over pairs of unit vectors, so a positive J favours parallel spins.", "The Curie–Weiss temperature is much rougher than an ordering temperature, and can have the wrong sign where couplings compete.", "A coupling's neighbours are the number of such pairs that an atom of its first site has, on average."], "caution": "Some of these results are doubtful; see the notes after them.", "values": {"curie_temperature_K": null, "mean_field_temperature_K": 108, "curie_weiss_temperature_K": 108, "model_keeps_the_order": true, "magnon_bandwidth_meV": 278, "mean_spins_with_what_they_induce_μB": {"Ni": 0.29}, "chief_couplings": [{"pair": "Ni–Ni", "distance_Å": 2.32, "neighbours": 6, "J_meV": 4.61}, {"pair": "Ni–Ni", "distance_Å": 4.03, "neighbours": 12, "J_meV": 0.05}, {"pair": "Ni–Ni", "distance_Å": 4.65, "neighbours": 6, "J_meV": 0.86}, {"pair": "Ni–Ni", "distance_Å": 4.65, "neighbours": 6, "J_meV": -0.2}, {"pair": "Ni–Ni", "distance_Å": 5.2, "neighbours": 6, "J_meV": -0.68}, {"pair": "Ni–Ni", "distance_Å": 5.2, "neighbours": 6, "J_meV": -0.13}, {"pair": "Ni–Ni", "distance_Å": 6.15, "neighbours": 24, "J_meV": 0.06}, {"pair": "Ni–Ni", "distance_Å": 6.97, "neighbours": 3, "J_meV": -0.29}, {"pair": "Ni–Ni", "distance_Å": 6.97, "neighbours": 9, "J_meV": -0.13}, {"pair": "Ni–Ni", "distance_Å": 6.97, "neighbours": 6, "J_meV": 0.07}]}, "structure": {"cell": {"a": 6.574}, "sites": [["Mo", "4a", 0, 0, 0], ["Ni", "16e", 0.625, 0.625, 0.625], ["Pd", "4c", 0.25, 0.25, 0.25]], "relaxed_in": "r²SCAN", "starting_structure": "a calculated one from the Alexandria database"}, "ground_state": {"method": "r²SCAN", "program": "dft", "energy_above_hull_meV_per_atom": 24, "magnetic_order": "ferromagnetic", "kind_of_order_is_decided_in_this_method": false}, "notes_on_the_results": {"notes": ["In this calculation it is a metal.", "All of one atom's couplings add up to: Ni +27.9 meV. The model fades them out between 12 and 24 Å, and each sum is of the faded ones, though the chief couplings are given whole.", "This order isn't quite stable in the model, but cooling it in UppASD finds nothing that is lower by a thousandth of its energy. But the DFT code, with all the couplings that its k-mesh gives and none faded out, warned that the order is unstable. So it is doubtful that the order holds, though the model keeps it.", "In a classical Monte Carlo (UppASD) it orders at 60 K, against 108 K in mean field. In two directions or three the order has next to no stiffness against a slow twist, since its couplings are weak there, or cancel. The Monte Carlo's figure then rests on what little holds the order together, and on the shape of the sample that was simulated, so it isn't given as a value. Whether and where the real crystal orders would also depend on quantum fluctuations and on the anisotropy, which is left out.", "The magnons are from linear spin-wave theory without anisotropy, and the long waves depend too much on distant couplings to be settled. The higher magnons would be broadened by the electrons' spin flips. The model holds these small moments at a fixed size, so its magnons may be far off.", "The response is on a k-mesh of 1,331 points, with a smearing of 0.1 eV.", "A metal's distant couplings converge slowly. In our test on 142 metals of up to 16 atoms, by the force theorem, a k-mesh 1.5 times as fine, with the couplings faded out by 36 Å, changed the mean-field temperature by a median 1%. It changed those stiffnesses and magnon speeds that we would give as values by a median 3%, and one in ten by over 14%, and it reversed the order's stability against small turns in 9 of the metals.", "The remaining notes are on the crystal's structure and ground state.", "The magnetic order is undecided, since the lowest states are too close to rank with confidence. DFT often gives a metal weak moments that the real one lacks, so this one's may not be real."]}, "run_times": {"this_property": ["r²SCAN single point (6 atoms, 6×6×6 k-mesh, spin-polarised, light settings): 9 s on 4 vCPUs (AMD EPYC).", "r²SCAN single point with exchange couplings (6 atoms, 11×11×11 k-mesh, spin-polarised): 7.8 min on 8 vCPUs (Intel Xeon).", "UppASD, classical Heisenberg Monte Carlo temperature scan with the model's ground state and spin waves (4 spins and 6,464 couplings per cell, supercells of some thousands of spins): 9.7 min on 4 vCPUs (AMD EPYC).", "Together these used 1.7 vCPU-hours."]}}